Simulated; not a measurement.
{"formula": "Sb", "space_group": "Pm-3m", "property": "Mössbauer parameters", "of": {"nucleus": "121Sb"}, "method": {"name": "r²SCAN+rVV10", "program": "dft", "known_error": "In our tests its isomer shifts missed 16 measured ones by 0.5 mm/s on average, and its quadrupole couplings missed 83 measured ones of various elements, three of them Sb's, by 10% in the median."}, "notes": ["The parameters are for atoms at rest. Velocities are for the γ ray of 37.13 keV.", "The isomer shift is against InSb, from the density at the nucleus by a straight line that is fitted to the measured shifts of 16 sites. In our tests that line put InSb itself at +0.47 mm/s, and not at zero. How well it ranks similar crystals hasn't been tested.", "The values leave out spin–orbit coupling.", "The remaining notes are on the crystal's structure and ground state.", "A measured crystal that otherwise matches it is reported with a distortion to a lower symmetry, which the calculated one lacks.", "A real form can lie above another if it is made at high pressure or temperature. DFT can also misrank two forms, as r²SCAN puts rutile above anatase, and hcp Co above bcc."], "caution": "The crystal's structure or ground state is in some doubt; see the notes after the results.", "values": {"sites": {"Sb": {"isomer_shift_mm_per_s": -2.51, "quadrupole_coupling_mm_per_s": 0}}}, "structure": {"cell": {"a": 3.072}, "sites": [["Sb", "1a", 0, 0, 0]], "relaxed_in": "r²SCAN+rVV10", "starting_structure": "a calculated one from the Materials Project"}, "measured": ["The measured isomer shift of its Sb atoms is −3.02 ± 0.1 mm/s, against InSb at liquid-nitrogen temperature, by Mössbauer spectroscopy, for the crystal whose published structure has space group R-3m (Della Valle, thesis, 1971)."], "ground_state": {"method": "r²SCAN+rVV10", "program": "dft", "energy_above_hull_meV_per_atom": 46, "magnetic_order": "none"}, "notes_on_the_results": {"notes": ["By Löwdin's projections, Sb's valence shell holds 1.77 s and 3.19 p electrons. These counts move charge from anions to cations, so they compare only between sites with like neighbours, and to about 0.03 electron. In a few test crystals an s electron was worth about −19 mm/s of shift, and a p electron +1.", "The remaining notes are on the crystal's structure and ground state.", "The crystal's relaxation began in space group P2_1/m with 2 atoms in the primitive cell, and ended within 0.03 Å of the higher symmetry of space group Pm-3m.", "Another structure of this formula, a measured one (COD 9009655) in space group R-3m, whose strongest bonds, judged by their lengths, form layers, lies 45 meV per atom below the crystal."]}, "run_times": {"this_property": ["r²SCAN+rVV10 single point with electric field gradients, 2 runs (1 atom): 4 s (13,718 k-points) and 7 s (37,044 k-points) on 4 vCPUs (AMD EPYC).", "r²SCAN+rVV10 single point (1 atom, 6,750 k-points): 4 s on 4 vCPUs (AMD EPYC).", "Together these used 60 vCPU-seconds."]}}